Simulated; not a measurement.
{"formula": "ScPdGe", "space_group": "P-62m", "property": "dilute substitutional solute", "of": {"solute": "Cu"}, "method": {"name": "r²SCAN supercell, relaxed in a fixed cell and corrected for its strain", "program": "dft", "known_error": "In pure non-magnetic metals, plain r²SCAN missed 22 measured heats of solution by 0.13 eV on average and up to 0.5, 32 changes of volume by 0.6 Å³ and up to 3.8, with transition metals' the worst, and 18 bindings with a vacancy by 0.07 eV and up to 0.2, and all three heats at saturation were 0.3 to 0.7 eV too high; no compound was checked."}, "notes": ["One atom of Cu took the place of one of Pd or Ge or Sc in a supercell of 54 atoms that repeats every 10.4 Å, and the atoms were relaxed in the fixed cell. Each of four unlike sites was calculated.", "An element's sites are numbered in the order in which the structure lists them."], "caution": "The crystal's structure or ground state is in some doubt; see the notes after the results.", "values": {"replaces": "Pd", "heat_of_solution_from_its_element_eV": -0.26, "chemical_potential_of_the_replaced_atom_for_that_heat_from_its_element_eV": -1.13, "heat_of_solution_at_saturation_eV": 0.07, "change_of_volume_Å3_per_solute_atom": -2.6}, "structure": {"cell": {"a": 6.71, "c": 3.945}, "sites": [["Sc", "3f", 0.4231, 0, 0], ["Pd", "3g", 0.7515, 0, 0.5], ["Ge", "1a", 0, 0, 0], ["Ge", "2d", "1/3", "2/3", 0.5]], "relaxed_in": "r²SCAN", "starting_structure": "a calculated one from the Materials Project"}, "ground_state": {"method": "r²SCAN", "program": "dft", "energy_above_hull_meV_per_atom": 0, "magnetic_order": "none"}, "notes_on_the_results": {"notes": ["Its heat of solution on Pd is −0.26 eV, counted from fcc Cu (space group Fm-3m), so dissolving it gives off heat. That is for the growth of the host that favours the solute most, with a chemical potential, counted from the element at 0 K, of −1.13 eV for Pd, in equilibrium with solid ScGe from the Materials Project. The heat would be −0.07 eV on Ge1, 0.74 eV on Ge2 and 0.78 eV on Sc, in the growth that favours each. So those differences needn't be site preferences. The Cu prefers the site of Pd to that of Ge1 by 0.69 eV where the host is grown poorest in Pd, the site of Pd to that of Ge1 by 0.07 eV where it is poorest in Ge, and the site of Pd to that of Sc by 0.74 eV where it is poorest in Sc. At saturation the heat on Pd is 0.07 eV, with chemical potentials, counted from the elements at 0 K, of 0.00 eV for Cu and −0.80 eV for Pd, in equilibrium with solid ScCuGe from the Materials Project. The higher the heat at saturation, the less dissolves.", "With the Cu on Pd, relaxing moves the nearest atoms: 4 Ge by 0.04 Å inwards; 2 Pd by 0.02 Å inwards; 2 Sc by 0.01 Å inwards. The Cu stays on the site, and as nearest neighbours has 4 Ge at 2.53 Å, 2 Pd at 2.86 Å and 2 Sc at 2.96 Å. By the cell's stress and the host's bulk modulus, each atom of Cu would shrink the crystal by 2.6 Å³, or 15% of a mean atom's volume. The Cu has next to no moment.", "On Ge1 the Cu would change the volume by −3.0 Å³, and has 6 Pd at 2.60 Å and 3 Sc at 2.71 Å. On Ge2 it would change the volume by −1.7 Å³, and has 3 Pd at 2.62 Å and 6 Sc at 2.79 Å. On Sc it would change the volume by −6.3 Å³, and has 5 Ge at 2.72 Å and 6 Pd at 2.82 to 3.32 Å.", "No site between the atoms was calculated. Each cell was relaxed again after the Cu had been pushed 0.3 Å off its place, so that no symmetry could hold it. That gained no more than 0.02 eV. A lower form may still have been missed. Zero-point motion and the entropy of vibrations are left out.", "The remaining notes are on the crystal's structure and ground state.", "Learned potentials relaxed some other structures of this formula and put them higher, and DFT didn't calculate them, so one may still be lower."]}, "run_times": {"this_property": ["Choice of a supercell: 3 s on 16 vCPUs (AMD EPYC).", "r²SCAN single point, 11 runs: from 40 s (9 atoms, 1,050 k-points) to 2.9 min (54 atoms, 175 k-points) on 16 vCPUs (AMD EPYC), summing to 17 min.", "r²SCAN relaxation in a fixed cell, 12 runs (54 atoms, 3×3×3 k-mesh): from 35 s (4 steps) to 1.8 min (5 steps) on 16 vCPUs (AMD EPYC), summing to 14 min.", "Together these used 8.2 vCPU-hours.", "Its runs, timed or not, include those on the perfect crystal, but not any shared ones behind its elements' energies and its competing phases."]}}